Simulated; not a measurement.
{"formula": "Ti2RhIrAs2", "space_group": "Pm", "property": "point defect", "of": {"defect": "Se on As's site", "site": ["As", "1a", 0.3745, 0, 0.1239]}, "method": {"name": "r²SCAN supercell at one k-point, searched from several starting structures in PBEsol, corrected for its size, and set against HSE06's band edges", "program": "VASP 6.6.1, with our DFT code for the band edges and the permittivity, and pydefect 0.10.1 for the correction"}, "notes": ["Only the nearest neighbours are listed, so longer bonds may be left out.", "The remaining notes are on the crystal's structure and ground state.", "The gap in r²SCAN is typically 20 to 30% too narrow, by our tests."], "structure": {"cell": {"a": 7.2, "b": 4.158, "c": 13.784, "beta": 100.03}, "sites": [["Ti", "1a", 0, 0, 0], ["Ti", "1a", 0.2481, 0, 0.7498], ["Ti", "1a", 0.4985, 0, 0.5006], ["Ti", "1a", 0.7496, 0, 0.2486], ["Ti", "1b", 0.0017, 0.5, 0.5008], ["Ti", "1b", 0.2491, 0.5, 0.2484], ["Ti", "1b", 0.4999, 0.5, 0.0008], ["Ti", "1b", 0.7517, 0.5, 0.751], ["Rh", "1a", 0.187, 0, 0.5628], ["Rh", "1a", 0.6875, 0, 0.0615], ["Rh", "1a", 0.9373, 0, 0.8132], ["Rh", "1b", 0.1865, 0.5, 0.0616], ["Ir", "1a", 0.4375, 0, 0.3124], ["Ir", "1b", 0.4377, 0.5, 0.813], ["Ir", "1b", 0.688, 0.5, 0.5627], ["Ir", "1b", 0.9373, 0.5, 0.3127], ["As", "1a", 0.1251, 0, 0.3755], ["As", "1a", 0.3745, 0, 0.1239], ["As", "1a", 0.6256, 0, 0.8752], ["As", "1a", 0.8759, 0, 0.6259], ["As", "1b", 0.1239, 0.5, 0.875], ["As", "1b", 0.374, 0.5, 0.625], ["As", "1b", 0.6247, 0.5, 0.375], ["As", "1b", 0.8744, 0.5, 0.1241]], "relaxed_in": "r²SCAN", "starting_structure": "a calculated one from the Open Quantum Materials Database"}, "values": {"host_band_gap_eV": 1.73, "stable_charges": [1, 0], "further_charges_may_be_stable": true, "transition_levels": [{"charges": "+1/0", "above_valence_band_eV": 1.71, "below_conduction_band_eV": 0.01, "kind": "shallow donor"}], "formation_energy_with_fermi_level_at_valence_band_top_eV": {"+1": 0.3, "0": 2.02}, "formation_energy_with_fermi_level_in_mid_gap_eV": 1.17, "growth_for_these_energies": {"favours_the_defect": "most", "chemical_potentials_from_elements_at_0_K_eV": {"Se": -1.31, "As": -0.9}, "in_equilibrium_with": ["solid Ti₃Rh₂IrAs₃ from our own calculations", "solid TiIr₃ from the Materials Project", "solid Ti₂Se₃ from OQMD"]}}, "ground_state": {"method": "r²SCAN", "program": "our DFT code", "energy_above_hull_meV_per_atom": 0, "magnetic_order": "none"}, "notes_on_the_results": {"notes": ["Charges from +1 to −1 were calculated, in a supercell of 96 atoms whose images lie 11.0 Å apart. There, at one mean-value k-point, away from Γ, VASP relaxed ten defect structures with PBEsol, and then, with r²SCAN, the best at each charge that the defect held. A relaxation stops, often at its first step in the second functional, once it is predicted to gain under 4 meV more in the first or 8 meV in the second, and that gain is counted. One that runs out of steps may have up to 50 meV left. The size correction (after Kumagai and Oba) uses a static permittivity of 24. Of three sites it is on the one that is lowest at a charge of +1, by 0.00 and 0.22 eV in PBEsol. Its other charges were started only there, and on another site its levels may differ. Of the eight sites that As has, only three were calculated.", "Aligned by the mean electrostatic potential, HSE06's valence-band top lies 0.23 eV below r²SCAN's, and its conduction-band bottom 0.38 eV above r²SCAN's, whose gap is 1.12 eV with the supercell's settings. These values leave out spin–orbit coupling, which narrows the ground state's gap by 0.10 eV. Unless it is said below, a deep level stays put while those edges move, so its depth changes by that edge's shift.", "The level (+1/0) is shallow: no deeper state of its electron was found by a search that began in PBEsol, and a hydrogen-like model with a calculated band mass of 0.67 free-electron masses binds it by roughly 0.015 eV.", "At a charge of +1, it has 3 Rh at 2.55 Å, 1 Ir at 2.57 Å and 6 Ti at 2.96 Å, where As had 3 Rh at 2.55 Å, 1 Ir at 2.56 Å and 6 Ti at 2.93 Å.", "This method can miss carriers that trap themselves on low-spin Co in its oxides, so it may miss one on Ir and Rh here, and a shallow level may in truth be deep. At a charge of −1 the extra electrons spread widely from each of the search's usual starting structures that settled in PBEsol, whose conduction band lies too low. So three distorted starting structures were relaxed again at a k-point where that band lies 0.06 eV higher. None gave a settled structure with those electrons localised in the gap. A DX centre isn't ruled out."], "on_the_method": {"known_error": "Twenty donors' levels were 0.15 eV from measured ones on average, but the seven deeper than 0.1 eV were 0.4 off and the worst 1.4; formation energies were 0.5 eV off for Schottky and Frenkel pairs, nearly all in halides, and a like calculation of neutral oxygen vacancies was 0.8 eV off."}}, "run_times": {"this_property": ["Our DFT code, r²SCAN single point (24 atoms, 30 k-points): 29 s on 4 vCPUs (AMD EPYC).", "Our DFT code, HSE06 single point with band energies (24 atoms, 40 k-points, bands at 4 k-points): 4.5 min on 32 vCPUs (AMD EPYC).", "Our DFT code, r²SCAN single point with band energies (24 atoms, 48 k-points, bands at 4 k-points): 16 s on 16 vCPUs (AMD EPYC).", "Our DFT code, r²SCAN DFPT Γ-point phonons, permittivity and Born charges with their ground state (24 atoms, 70 k-points, further k-points of its own for the field's response): 5.5 min on 16 vCPUs (AMD EPYC).", "pydefect, finite-size charge corrections, 9 runs: 2 to 4 s each on 4 vCPUs (Intel Xeon), summing to 25 s.", "Its runs, timed or not, include those on the perfect crystal, and any on an element, but not those behind its hull of competing phases."]}}